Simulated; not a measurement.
{"material": "amorphous Al₂O₃ on monolayer MoTe₂", "family": "amorphous insulators on monolayer channels", "design": {"channel": "MoTe2", "host": "Al", "guest": null, "share": 0.2, "nitrogen": 0}, "what": "one periodic stack of amorphous Al₂O₃ and monolayer MoTe₂, with two interfaces", "formula": "Al68Mo12H8O106Te24", "method": "A stack is periodic, with one perfect trigonal prismatic sheet of 12 formula units between the two faces of a film of the insulator. The film was melted and quenched alone by the learned potential PET-MAD, with every mass set to 25 u, and four hydrogens on each face, which extra anions balance (two H₂O in an oxide). Restraints kept it within 21 Å, the anions apart, and each hydrogen on an anion near its face. That potential, with D3's dispersion, laid the sheet on the film and set the stack's height. Then r²SCAN+rVV10 relaxed its atoms for up to about eight steps at Γ, and r²SCAN at one other k-point lined up the sheet and the film's middle by the potentials at their atoms. The insulator's edges are medians over 6 cells of the glass alone, which PET-MAD quenched and r²SCAN relaxed. They are from PBE0 with 1/ε∞ of exact exchange, in one snapshot of PET-MAD's zero-point and 300 K vibrations. The sheet is cut from the 2H crystal, as r²SCAN+rVV10 relaxes that. Its edges are the free sheet's in HSE06, each moved as spin–orbit coupling moves r²SCAN's. The code is our DFT code, but for the crystal, the spin–orbit shifts and the glass's ε∞, which are VASP's.", "check_against_measurements": {"summary": "This method failed its check, against 20 barriers for holes by photoemission on MoS₂ and WS₂ of one or more layers. A change of insulator was 1.31 eV off (root mean square), where 0.5 was allowed and predicting no change gives 1.28. The values were 1.0 eV off, and the worst, one each of TiO₂ and ZnO, 2.5 eV. Three changes of channel on silica were 0.95 eV off, against 0.57. Six conduction edges by internal photoemission were from 0.4 eV too low to 1.4 eV too high. These figures are from before hydrogen was tethered to the anions in the melt. The channel's gap, which the barrier for electrons subtracts, is unchecked, as are the density, the permittivity and the bonds.", "properties": {}}, "caveats": ["The barriers rest on the dipoles of the film's faces, which the potential and the assumed amount of hydrogen set, and the standard errors leave that out. The potential feels no long-range field, and nothing keeps a film unpolarised. So a stack's barriers are for the film's middle, between faces whose own can differ by 2 eV. An insulator that is grown on a sheet may meet it quite differently, and its screening of the sheet's gap isn't included.", "A stack has a gap if r²SCAN gives it over 0.3 eV at its one k-point. The others are averaged in, and the mean is unsound if they are the majority.", "By our own rule, a cell is partly crystallised if its cations' strongest Bragg peak is over half a perfect crystal's. Glassy ones have 0.15 to 0.4 of it, and some lie between.", "The hybrid's gaps of these glasses can miss those of real films by about 2 eV either way. Silica's is 9.9 eV against a measured 8.9 (Afanas'ev and Stesmans, 2000).", "The quick quench leaves defects in some films, such as molecules of water, or silicon with under four anions."], "this_stack": {"electron_barrier_ev": 1.723, "hole_barrier_ev": 4.154, "r2scan_gap_at_one_k_point_ev": 1.513}, "mean_of_all_stacks": {"electron_barrier_ev": 1.482, "hole_barrier_ev": 4.395, "percent_with_a_gap": 100.0}, "partly_crystallised": false, "strongest_bragg_peak_of_the_cations": 0.19, "closest_pair_across_without_hydrogen": {"atoms": "Te–O", "angstrom": 3.03}, "hydrogens_on_no_anion": 0, "oxygens_with_two_or_more_hydrogens": 0, "quench_ps": 14.4, "structure_from_learned_potential": {"lattice_angstrom": [[12.271, 0.0, 0.0], [-6.135, 10.627, 0.0], [0.0, 0.0, 24.818]], "sites_fractional": [["Mo", 0.2062, 0.6692, 0.077], ["Te", 0.8739, 0.3363, 0.0049], ["Te", 0.8756, 0.3361, 0.1488], ["Mo", 0.3732, 0.0026, 0.0772], ["Te", 0.04, 0.6694, 0.0045], ["Te", 0.0402, 0.6686, 0.1499], ["Mo", 0.2051, 0.1675, 0.0762], ["Te", 0.8732, 0.8354, 0.0056], ["Te", 0.8724, 0.8339, 0.1504], ["Mo", 0.3744, 0.5024, 0.0752], ["Te", 0.038, 0.1665, 0.0042], ["Te", 0.0415, 0.1706, 0.1499], ["Mo", 0.5395, 0.8353, 0.0774], ["Te", 0.2065, 0.5027, 0.0038], ["Te", 0.208, 0.5017, 0.147], ["Mo", 0.5413, 0.3354, 0.0767], ["Te", 0.2058, 0.0003, 0.0043], ["Te", 0.2067, 0.0029, 0.1494], ["Mo", 0.7058, 0.6681, 0.0775], ["Te", 0.3735, 0.3337, 0.0037], ["Te", 0.3735, 0.3342, 0.147], ["Mo", 0.8746, 0.0021, 0.0785], ["Te", 0.5407, 0.6704, 0.0041], ["Te", 0.5378, 0.667, 0.1493], ["Mo", 0.7075, 0.1692, 0.0774], ["Te", 0.372, 0.8343, 0.0053], ["Te", 0.3729, 0.836, 0.1494], ["Mo", 0.8742, 0.5029, 0.0772], ["Te", 0.5409, 0.1677, 0.0046], ["Te", 0.5409, 0.1698, 0.1498], ["Mo", 0.0399, 0.8352, 0.0777], ["Te", 0.7072, 0.5021, 0.0047], ["Te", 0.7065, 0.5012, 0.1496], ["Mo", 0.0405, 0.3347, 0.0762], ["Te", 0.7092, 0.0019, 0.0062], ["Te", 0.7063, 0.0022, 0.1499], ["Al", 0.8903, 0.0036, 0.6798], ["O", 0.3458, 0.4946, 0.7342], ["O", 0.5261, 0.1747, 0.4363], ["O", 0.7646, 0.7833, 0.3722], ["O", 0.0821, 0.8903, 0.7966], ["O", 0.6949, 0.1151, 0.4685], ["O", 0.5818, 0.2227, 0.3297], ["O", 0.5069, 0.1605, 0.7531], ["Al", 0.9581, 0.3672, 0.4101], ["O", 0.9119, 0.7277, 0.3168], ["Al", 0.2191, 0.3554, 0.383], ["Al", 0.135, 0.0504, 0.7748], ["Al", 0.9321, 0.5722, 0.5747], ["O", 0.8962, 0.2963, 0.6544], ["O", 0.2912, 0.9088, 0.7498], ["O", 0.3315, 0.4008, 0.5643], ["O", 0.7506, 0.2241, 0.7657], ["O", 0.9345, 0.2881, 0.4761], ["Al", 0.7271, 0.7486, 0.6522], ["O", 0.9878, 0.4516, 0.8145], ["Al", 0.4745, 0.4533, 0.3047], ["O", 0.668, 0.5229, 0.4099], ["Al", 0.1706, 0.0661, 0.3815], ["Al", 0.0434, 0.7463, 0.4714], ["O", 0.8926, 0.6655, 0.851], ["O", 0.312, 0.6625, 0.2625], ["Al", 0.0695, 0.0179, 0.5155], ["Al", 0.0357, 0.2936, 0.6503], ["O", 0.0625, 0.0468, 0.5874], ["Al", 0.1711, 0.5923, 0.3822], ["O", 0.9349, 0.6485, 0.7511], ["O", 0.7691, 0.4196, 0.8061], ["O", 0.9251, 0.7119, 0.587], ["O", 0.9318, 0.5919, 0.5032], ["Al", 0.458, 0.9994, 0.7485], ["Al", 0.4733, 0.464, 0.7401], ["Al", 0.4306, 0.2144, 0.7992], ["O", 0.895, 0.8609, 0.6765], ["O", 0.8602, 0.0521, 0.4112], ["O", 0.6054, 0.8401, 0.4212], ["Al", 0.5422, 0.8305, 0.6899], ["O", 0.9986, 0.8523, 0.5038], ["Al", 0.9423, 0.0963, 0.5735], ["O", 0.9585, 0.5543, 0.6521], ["O", 0.1449, 0.1878, 0.3621], ["O", 0.7237, 0.5792, 0.5145], ["Al", 0.7466, 0.6291, 0.3485], ["O", 0.3452, 0.4502, 0.2661], ["Al", 0.723, 0.1925, 0.3336], ["Al", 0.9418, 0.3525, 0.2917], ["Al", 0.9265, 0.7686, 0.794], ["Al", 0.7101, 0.0673, 0.76], ["O", 0.769, 0.804, 0.4803], ["Al", 0.6698, 0.3666, 0.2954], ["Al", 0.8417, 0.1162, 0.4745], ["O", 0.7042, 0.3746, 0.6898], ["O", 0.7261, 0.7582, 0.5838], ["O", 0.4508, 0.9225, 0.4487], ["O", 0.1453, 0.9446, 0.3324], ["Al", 0.9394, 0.3061, 0.5461], ["O", 0.3495, 0.6316, 0.6211], ["Al", 0.926, 0.562, 0.8124], ["O", 0.7831, 0.5082, 0.3261], ["O", 0.5274, 0.3653, 0.7715], ["O", 0.5512, 0.8674, 0.6214], ["Al", 0.2971, 0.3168, 0.5001], ["O", 0.5504, 0.769, 0.832], ["O", 0.3707, 0.0702, 0.5254], ["Al", 0.8357, 0.3943, 0.6518], ["O", 0.554, 0.3836, 0.5893], ["Al", 0.9303, 0.7413, 0.6556], ["Al", 0.2868, 0.5733, 0.6915], ["Al", 0.6858, 0.2442, 0.4459], ["O", 0.2709, 0.4086, 0.4527], ["O", 0.6099, 0.0507, 0.3622], ["O", 0.3784, 0.9323, 0.3523], ["O", 0.3857, 0.8557, 0.5441], ["O", 0.8155, 0.0066, 0.6211], ["Al", 0.969, 0.1463, 0.3571], ["O", 0.1896, 0.8447, 0.4341], ["O", 0.8221, 0.1452, 0.553], ["Al", 0.5848, 0.918, 0.853], ["Al", 0.8331, 0.3195, 0.8212], ["Al", 0.217, 0.8627, 0.3631], ["O", 0.9241, 0.6498, 0.413], ["Al", 0.2316, 0.5028, 0.2801], ["O", 0.9879, 0.4723, 0.3439], ["Al", 0.6162, 0.7857, 0.4867], ["O", 0.2399, 0.5046, 0.3519], ["O", 0.2902, 0.9294, 0.8678], ["Al", 0.5089, 0.8972, 0.3844], ["O", 0.2111, 0.1504, 0.4897], ["O", 0.7193, 0.3783, 0.4836], ["O", 0.9957, 0.4656, 0.5597], ["O", 0.5071, 0.9788, 0.8123], ["Al", 0.0981, 0.558, 0.5054], ["O", 0.153, 0.5853, 0.7264], ["O", 0.3451, 0.9802, 0.6421], ["O", 0.4973, 0.6017, 0.4303], ["O", 0.0652, 0.5162, 0.4376], ["O", 0.0341, 0.1541, 0.6737], ["Al", 0.8543, 0.9783, 0.7964], ["O", 0.5771, 0.0696, 0.5693], ["O", 0.5128, 0.4605, 0.6718], ["O", 0.1576, 0.0274, 0.7028], ["O", 0.3217, 0.1034, 0.4007], ["Al", 0.6522, 0.7058, 0.8266], ["O", 0.4943, 0.7739, 0.3378], ["O", 0.4065, 0.7227, 0.7257], ["O", 0.7814, 0.3138, 0.2772], ["Al", 0.3847, 0.1581, 0.4677], ["Al", 0.1509, 0.5701, 0.8002], ["O", 0.5437, 0.9724, 0.9095], ["O", 0.0113, 0.0664, 0.7952], ["O", 0.78, 0.2499, 0.8823], ["O", 0.3921, 0.3893, 0.3666], ["O", 0.8721, 0.1907, 0.3162], ["O", 0.0895, 0.7866, 0.6765], ["Al", 0.3527, 0.5831, 0.4682], ["Al", 0.6534, 0.3161, 0.7554], ["O", 0.6445, 0.7767, 0.6992], ["O", 0.6919, 0.654, 0.8845], ["O", 0.2764, 0.1557, 0.8008], ["O", 0.6418, 0.9197, 0.5243], ["Al", 0.5867, 0.7176, 0.3736], ["O", 0.468, 0.6842, 0.5192], ["Al", 0.8464, 0.9005, 0.4233], ["O", 0.0812, 0.4026, 0.2574], ["Al", 0.7939, 0.5432, 0.4562], ["O", 0.2253, 0.5339, 0.5238], ["Al", 0.0523, 0.6415, 0.7063], ["O", 0.0476, 0.2689, 0.5791], ["O", 0.944, 0.055, 0.5054], ["Al", 0.4739, 0.0975, 0.3713], ["O", 0.4433, 0.3355, 0.4748], ["O", 0.7619, 0.6248, 0.6668], ["O", 0.8157, 0.0237, 0.7341], ["Al", 0.2006, 0.8512, 0.8138], ["Al", 0.2987, 0.8124, 0.4752], ["Al", 0.8243, 0.7428, 0.5366], ["O", 0.2881, 0.5909, 0.824], ["O", 0.7941, 0.2956, 0.3933], ["O", 0.5542, 0.395, 0.2695], ["O", 0.4912, 0.1821, 0.8627], ["O", 0.592, 0.6056, 0.3256], ["O", 0.8085, 0.8136, 0.8011], ["Al", 0.559, 0.9988, 0.5011], ["Al", 0.1509, 0.1176, 0.6477], ["O", 0.7398, 0.011, 0.8258], ["O", 0.5785, 0.9819, 0.7167], ["O", 0.3006, 0.2312, 0.6417], ["O", 0.0482, 0.3029, 0.3858], ["O", 0.1335, 0.6996, 0.3459], ["O", 0.0065, 0.948, 0.4035], ["O", 0.1783, 0.4335, 0.6511], ["Al", 0.4136, 0.366, 0.6162], ["O", 0.1556, 0.719, 0.5135], ["Al", 0.6819, 0.0057, 0.5869], ["O", 0.5431, 0.5904, 0.7853], ["Al", 0.4397, 0.759, 0.5752], ["O", 0.9445, 0.0048, 0.3104], ["Al", 0.2268, 0.9326, 0.6882], ["O", 0.1097, 0.6851, 0.8175], ["Al", 0.4206, 0.638, 0.7848], ["Al", 0.4487, 0.0163, 0.8737], ["Al", 0.6675, 0.426, 0.5398], ["Al", 0.2521, 0.4842, 0.5859], ["O", 0.2987, 0.6796, 0.4336], ["Al", 0.9518, 0.6062, 0.3451], ["Al", 0.4092, 0.0029, 0.5781], ["Al", 0.5029, 0.4578, 0.4216], ["Al", 0.977, 0.8827, 0.3352], ["Al", 0.6566, 0.4663, 0.6489], ["O", 0.7753, 0.44, 0.5933], ["H", 0.8794, 0.9854, 0.2842], ["H", 0.2662, 0.707, 0.263], ["H", 0.3349, 0.4072, 0.2319], ["H", 0.4366, 0.7399, 0.3068], ["H", 0.813, 0.6456, 0.8706], ["H", 0.766, 0.1684, 0.8922], ["H", 0.6274, 0.5908, 0.9069], ["H", 0.5756, 0.2419, 0.875]]}, "structure_after_r2scan": {"lattice_angstrom": [[12.271, 0.0, 0.0], [-6.135, 10.627, 0.0], [0.0, 0.0, 24.818]], "sites_fractional": [["Mo", 0.2225, 0.6558, 0.0776], ["Te", 0.8932, 0.3241, 0.0056], ["Te", 0.8922, 0.3217, 0.1482], ["Mo", 0.3917, 0.9919, 0.0769], ["Te", 0.0583, 0.6567, 0.0042], ["Te", 0.0583, 0.6559, 0.1513], ["Mo", 0.2218, 0.1539, 0.0767], ["Te", 0.8922, 0.8231, 0.0058], ["Te", 0.892, 0.8231, 0.15], ["Mo", 0.3932, 0.4912, 0.0762], ["Te", 0.0574, 0.1547, 0.0036], ["Te", 0.0591, 0.157, 0.1507], ["Mo", 0.5587, 0.823, 0.0772], ["Te", 0.2249, 0.4903, 0.0041], ["Te", 0.2255, 0.489, 0.1471], ["Mo", 0.5604, 0.3238, 0.0778], ["Te", 0.2235, 0.9885, 0.0043], ["Te", 0.225, 0.99, 0.15], ["Mo", 0.724, 0.6556, 0.0778], ["Te", 0.392, 0.322, 0.0049], ["Te", 0.3904, 0.3218, 0.1481], ["Mo", 0.8933, 0.9914, 0.0778], ["Te", 0.5587, 0.6574, 0.0049], ["Te", 0.5575, 0.6562, 0.1503], ["Mo", 0.7232, 0.155, 0.0767], ["Te", 0.3889, 0.8212, 0.0057], ["Te", 0.3918, 0.8251, 0.1489], ["Mo", 0.8931, 0.4919, 0.0775], ["Te", 0.5581, 0.1583, 0.005], ["Te", 0.5588, 0.1566, 0.1503], ["Mo", 0.0593, 0.8219, 0.0778], ["Te", 0.7258, 0.4902, 0.0051], ["Te", 0.7264, 0.4903, 0.1506], ["Mo", 0.0595, 0.3208, 0.0766], ["Te", 0.7266, 0.9892, 0.0049], ["Te", 0.7248, 0.99, 0.1499], ["Al", 0.8826, 0.007, 0.6818], ["O", 0.3421, 0.497, 0.7335], ["O", 0.5222, 0.1756, 0.4365], ["O", 0.7588, 0.7832, 0.3726], ["O", 0.0815, 0.8932, 0.7972], ["O", 0.6919, 0.1174, 0.4682], ["O", 0.5783, 0.2252, 0.3302], ["O", 0.5019, 0.1632, 0.7535], ["Al", 0.9541, 0.3688, 0.4095], ["O", 0.9072, 0.7291, 0.3168], ["Al", 0.2152, 0.3571, 0.3827], ["Al", 0.1336, 0.0522, 0.7743], ["Al", 0.9276, 0.5749, 0.5752], ["O", 0.891, 0.2977, 0.6552], ["O", 0.2902, 0.9108, 0.749], ["O", 0.327, 0.4036, 0.5643], ["O", 0.7452, 0.2253, 0.7666], ["O", 0.9308, 0.2898, 0.4759], ["Al", 0.7222, 0.7508, 0.6525], ["O", 0.9833, 0.4539, 0.816], ["Al", 0.4698, 0.4533, 0.3045], ["O", 0.664, 0.525, 0.4104], ["Al", 0.1667, 0.0678, 0.3808], ["Al", 0.0398, 0.7488, 0.4711], ["O", 0.8911, 0.6688, 0.8519], ["O", 0.3097, 0.6627, 0.2631], ["Al", 0.065, 0.0206, 0.5157], ["Al", 0.0306, 0.2956, 0.6509], ["O", 0.0573, 0.0483, 0.5879], ["Al", 0.166, 0.5927, 0.3811], ["O", 0.932, 0.6513, 0.752], ["O", 0.7656, 0.4235, 0.805], ["O", 0.9228, 0.7155, 0.5874], ["O", 0.9289, 0.5939, 0.5034], ["Al", 0.4564, 0.0033, 0.7487], ["Al", 0.4696, 0.4666, 0.7398], ["Al", 0.4282, 0.2192, 0.8], ["O", 0.8899, 0.8651, 0.6768], ["O", 0.8577, 0.0542, 0.4113], ["O", 0.6019, 0.8422, 0.4211], ["Al", 0.5375, 0.8334, 0.6896], ["O", 0.9948, 0.855, 0.5037], ["Al", 0.9365, 0.0974, 0.5743], ["O", 0.9543, 0.5556, 0.6523], ["O", 0.1412, 0.1897, 0.362], ["O", 0.7214, 0.5821, 0.5149], ["Al", 0.7421, 0.6304, 0.3484], ["O", 0.3405, 0.4484, 0.266], ["Al", 0.7191, 0.1944, 0.3331], ["Al", 0.9374, 0.3543, 0.2907], ["Al", 0.9254, 0.7721, 0.7951], ["Al", 0.6965, 0.0646, 0.7649], ["O", 0.7655, 0.8069, 0.4803], ["Al", 0.6665, 0.3686, 0.2953], ["Al", 0.8383, 0.1179, 0.4744], ["O", 0.6989, 0.3762, 0.6895], ["O", 0.7238, 0.7619, 0.5841], ["O", 0.4471, 0.9236, 0.4483], ["O", 0.1418, 0.9466, 0.3319], ["Al", 0.9356, 0.3077, 0.5458], ["O", 0.3425, 0.6339, 0.6208], ["Al", 0.9221, 0.5643, 0.8133], ["O", 0.779, 0.5097, 0.3268], ["O", 0.5241, 0.369, 0.7713], ["O", 0.5459, 0.8685, 0.6208], ["Al", 0.2922, 0.319, 0.5], ["O", 0.5486, 0.7724, 0.8316], ["O", 0.3658, 0.0722, 0.5246], ["Al", 0.8309, 0.3959, 0.6518], ["O", 0.5492, 0.3859, 0.589], ["Al", 0.9267, 0.7462, 0.6558], ["Al", 0.2814, 0.5754, 0.6916], ["Al", 0.6823, 0.2463, 0.4458], ["O", 0.2664, 0.411, 0.4526], ["O", 0.6062, 0.0526, 0.3621], ["O", 0.3743, 0.9345, 0.3522], ["O", 0.3808, 0.8571, 0.5434], ["O", 0.8099, 0.0096, 0.6222], ["Al", 0.9652, 0.1484, 0.3567], ["O", 0.1855, 0.8471, 0.4334], ["O", 0.8176, 0.1471, 0.5531], ["Al", 0.5887, 0.9208, 0.856], ["Al", 0.8271, 0.3222, 0.8217], ["Al", 0.2127, 0.8642, 0.3623], ["O", 0.9208, 0.6521, 0.4132], ["Al", 0.2279, 0.5026, 0.2792], ["O", 0.9842, 0.4741, 0.3436], ["Al", 0.6125, 0.7879, 0.4866], ["O", 0.2358, 0.5054, 0.3514], ["O", 0.3018, 0.9383, 0.8627], ["Al", 0.5052, 0.8989, 0.3838], ["O", 0.206, 0.1531, 0.49], ["O", 0.715, 0.3801, 0.4838], ["O", 0.9908, 0.4669, 0.5599], ["O", 0.5262, 0.9946, 0.8109], ["Al", 0.0922, 0.5597, 0.5049], ["O", 0.148, 0.5867, 0.727], ["O", 0.3402, 0.9812, 0.6409], ["O", 0.4925, 0.6033, 0.4303], ["O", 0.061, 0.5176, 0.4371], ["O", 0.0285, 0.1557, 0.6745], ["Al", 0.8511, 0.9809, 0.7965], ["O", 0.572, 0.0707, 0.5685], ["O", 0.5093, 0.4634, 0.6715], ["O", 0.1551, 0.0288, 0.7026], ["O", 0.3176, 0.1062, 0.4005], ["Al", 0.6495, 0.7078, 0.826], ["O", 0.4905, 0.7758, 0.3375], ["O", 0.4018, 0.725, 0.7255], ["O", 0.7774, 0.316, 0.277], ["Al", 0.3813, 0.1611, 0.4671], ["Al", 0.1472, 0.5717, 0.8014], ["O", 0.544, 0.9761, 0.9104], ["O", 0.0077, 0.0666, 0.7915], ["O", 0.7619, 0.2556, 0.8824], ["O", 0.3878, 0.3909, 0.3667], ["O", 0.8682, 0.1929, 0.3162], ["O", 0.0853, 0.7886, 0.6769], ["Al", 0.3477, 0.5849, 0.4679], ["Al", 0.6495, 0.3182, 0.7551], ["O", 0.6388, 0.7783, 0.6992], ["O", 0.6906, 0.6555, 0.8832], ["O", 0.2735, 0.1583, 0.801], ["O", 0.6382, 0.9221, 0.5241], ["Al", 0.5822, 0.719, 0.3735], ["O", 0.4635, 0.6865, 0.5191], ["Al", 0.8419, 0.9017, 0.4226], ["O", 0.077, 0.4041, 0.2571], ["Al", 0.7903, 0.5456, 0.4562], ["O", 0.2197, 0.5357, 0.5237], ["Al", 0.0473, 0.6429, 0.7065], ["O", 0.0422, 0.2701, 0.5799], ["O", 0.9396, 0.0573, 0.5061], ["Al", 0.4705, 0.0991, 0.3711], ["O", 0.4385, 0.3375, 0.4744], ["O", 0.7587, 0.6278, 0.6668], ["O", 0.8049, 0.0246, 0.7358], ["Al", 0.2002, 0.854, 0.8131], ["Al", 0.2943, 0.8136, 0.4741], ["Al", 0.8213, 0.7464, 0.5367], ["O", 0.285, 0.5912, 0.8237], ["O", 0.7903, 0.2973, 0.3932], ["O", 0.5507, 0.396, 0.2696], ["O", 0.4949, 0.1908, 0.8625], ["O", 0.5868, 0.6056, 0.3261], ["O", 0.8066, 0.8158, 0.8009], ["Al", 0.5559, 0.001, 0.5002], ["Al", 0.1454, 0.1192, 0.6482], ["O", 0.7433, 0.0143, 0.8298], ["O", 0.5733, 0.9846, 0.7153], ["O", 0.2947, 0.2344, 0.6419], ["O", 0.0444, 0.3046, 0.3859], ["O", 0.1288, 0.7012, 0.346], ["O", 0.002, 0.9493, 0.4024], ["O", 0.1732, 0.4354, 0.6513], ["Al", 0.4092, 0.3686, 0.6162], ["O", 0.1521, 0.7213, 0.5127], ["Al", 0.6768, 0.0077, 0.5868], ["O", 0.539, 0.5926, 0.785], ["Al", 0.4339, 0.7606, 0.5749], ["O", 0.94, 0.0066, 0.3103], ["Al", 0.224, 0.9341, 0.6877], ["O", 0.1084, 0.6886, 0.8176], ["Al", 0.4173, 0.6401, 0.7843], ["Al", 0.4583, 0.0276, 0.8732], ["Al", 0.6625, 0.4282, 0.5397], ["Al", 0.246, 0.4858, 0.5859], ["O", 0.294, 0.6808, 0.4329], ["Al", 0.9477, 0.6079, 0.3449], ["Al", 0.4041, 0.0041, 0.5769], ["Al", 0.499, 0.4602, 0.4213], ["Al", 0.9736, 0.8849, 0.334], ["Al", 0.6531, 0.469, 0.6485], ["O", 0.7705, 0.4435, 0.5936], ["H", 0.889, 0.997, 0.2792], ["H", 0.2656, 0.7086, 0.2593], ["H", 0.3324, 0.4085, 0.2312], ["H", 0.4321, 0.7407, 0.3067], ["H", 0.8113, 0.6498, 0.8716], ["H", 0.7568, 0.1825, 0.8989], ["H", 0.6294, 0.6004, 0.909], ["H", 0.5802, 0.2499, 0.8743]]}, "definitions": "The barrier for holes is the channel's valence edge less the insulator's, and that for electrons is the insulator's conduction edge less the channel's. By our own rule, the glass's valence edge passes over one filled level for every 20 anions, which in oxides usually puts it 0.2 to 0.7 eV under the highest, and with nitrogen can put it further. Its conduction edge passes over up to as many empty levels that are spread over fewer than ten atoms.", "run_times": ["r²SCAN and HSE06 on the channel in our DFT code, 2 runs (3 to 12 atoms): 17 to 235 s each on 16 vCPUs (AMD EPYC, Intel Xeon).", "melt, quench and vibrations of the glass with PET-MAD, 6 runs (125 atoms): 1,840 to 2,189 s each on 4 vCPUs (Intel Xeon).", "r²SCAN relaxation of the glass in our DFT code, 6 runs (125 atoms): 111 to 282 s each on 16 vCPUs (AMD EPYC, Intel Xeon).", "levels of the glass in our DFT code, once with HSE06 and twice with dielectric-dependent PBE0, 6 runs (125 atoms): 141 to 354 s each on 16 vCPUs (AMD EPYC, Intel Xeon).", "melt and quench of the film with PET-MAD, 16 runs (182 atoms): 1,233 to 3,356 s each on 4 vCPUs (AMD EPYC, Intel Xeon).", "relaxation of the sheet on the film with PET-MAD and D3, 16 runs (218 atoms): 474 to 2,019 s each on 4 vCPUs (AMD EPYC, Intel Xeon).", "r²SCAN+rVV10 relaxation of the stack in our DFT code, 16 runs (218 atoms): 85 to 176 s each on 16 vCPUs (AMD EPYC, Intel Xeon)."]}